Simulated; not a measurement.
{"formula": "BP", "space_group": "F-43m", "property": "a dopant's or impurity's charge states, levels and formation energy", "of": {"defect": "Ge on P's site"}, "series": ["Guests on P's site in BP (F-43m)", "Ge on P's site in different crystals"], "results": {"r²SCAN": {"method": {"name": "r²SCAN supercell at one k-point, searched from several starting structures in PBEsol, corrected for its size, and set against HSE06's band edges, with the energies of the states that are stable or nearly so from a larger supercell of 128 atoms at four k-points", "program": "VASP 6.6.1 for the supercells and the alignment of the band edges, and our DFT code for the host's permittivities, gap in HSE06 and competing phases, with our own scripts for the search, the relaxations and the size correction", "known_error": "As it's run here, 23 levels of single acceptors were 0.20 eV from measured ones on average, or 48% of their mean depth, and mostly too deep. It gave no value for 1 more, which may be the harder ones. The tests of the method as it's run here weren't blind: the calculation, and our rules for which values count, were refined after results on those cases had been seen, though nothing was fitted to them. With earlier builds and no larger supercell, a blind test missed our pass mark on 15 acceptors, whose depths were 0.20 eV from measured ones on average (75% of the mean depth), and mostly too large. Formation energies were checked only for 8 interstitial 3d metals in Si, and were 0.43 eV (16%) from measured ones on average, and mostly too low.", "formation_energies": "They are VASP's, all lowered by 0.08 eV, which is our DFT code's difference from it on single points at a charge of −1, each with its own elements. That is because VASP's PAW files here are lighter."}, "values": {"host_band_gap_in_HSE06_eV": 1.96, "stable_charges": [0, -1], "transition_levels": [{"charges": "0/-1", "above_valence_band_eV": 0.25, "below_conduction_band_eV": 1.71, "kind": "probably a shallow acceptor"}], "formation_energy_with_fermi_level_at_valence_band_top_eV": {"0": 1.99, "-1": 2.24}, "formation_energy_with_fermi_level_in_mid_gap_eV": 1.26, "growth_for_these_energies": {"favours_the_defect": "most", "chemical_potentials_from_elements_at_0_K_eV": {"Ge": 0.0, "P": -0.7}, "in_equilibrium_with": ["elemental Ge", "solid B₆P from the Materials Project"]}, "unpaired_electrons": {"0": 1, "-1": 0}}, "bader_charges": {"method": "Bader's partition of r²SCAN's density in our DFT code, on VASP's structures and spins, in units of e. They are usually much smaller than formal charges.", "by_the_cell's_charge": {"0": {"guest": 0.48, "atom_that_it_replaces": -0.67, "nearest_neighbours": [{"element": "B", "count": 4, "mean_charge": 0.53, "in_the_perfect_crystal": 0.67}]}, "−1": {"guest": 0.47, "atom_that_it_replaces": -0.67, "nearest_neighbours": [{"element": "B", "count": 4, "mean_charge": 0.55, "in_the_perfect_crystal": 0.67}]}}}, "second_code": {"method": "Our DFT code repeated the stable states in r²SCAN as single points on VASP's structures and spins, with its own PAW files and its own energies of the elements. It then searched each for a lower electronic state, with the spin free and the atoms held. The structures, the band edges, any change in a larger supercell and any hydrogen-like estimate are taken from the first calculation, so those aren't checked.", "levels_above_valence_band": {"(0/−1)": {"VASP_eV": 0.25, "dft_eV": 0.23, "difference_as_percent_of_the_gap": -1.0}}, "formation_energy_from_the_elements_in_mid_gap": {"VASP_eV": 2.04, "dft_eV": 1.96, "difference_as_percent": -3.8}, "search_by_charge": {"0": "It found no state more than 0.05 eV lower.", "−1": "It found no state more than 0.05 eV lower."}}}, "HSE06": {"method": {"name": "HSE06 supercell at one k-point, with the atoms relaxed from where r²SCAN left them after a search in PBEsol, and corrected for its size, with r²SCAN's changes of energy in a larger supercell of 128 atoms at four k-points", "program": "Our DFT code, after the semilocal runs in VASP 6.6.1, with our own scripts for the search, the relaxations and the size correction", "known_error": "As it's run here, 22 levels of single acceptors were 0.12 eV from measured ones on average, or 29% of their mean depth. It gave no value for 2 more, which may be the harder ones. The tests of the method as it's run here weren't blind: the calculation, and our rules for which values count, were refined after results on those cases had been seen, though nothing was fitted to them."}, "values": {"stable_charges": null, "transition_levels": null}}, "DD-RSH-CAM": {"method": {"name": "DD-RSH-CAM supercell at one k-point, with the atoms relaxed from where r²SCAN left them after a search in PBEsol, and corrected for its size, with r²SCAN's changes of energy in a larger supercell of 128 atoms at four k-points", "program": "Our DFT code, after the semilocal runs in VASP 6.6.1, with our own scripts for the search, the relaxations and the size correction", "known_error": "As it's run here, 20 levels of single acceptors were 0.53 eV from measured ones on average, or 122% of their mean depth, and mostly too deep. We count that as a miss. It gave no value for 4 more, which may be the harder ones. The tests of the method as it's run here weren't blind: the calculation, and our rules for which values count, were refined after results on those cases had been seen, though nothing was fitted to them."}, "values": {"stable_charges": null, "transition_levels": null}}}, "agreement": "This defect has settled charges or levels only in r²SCAN, so no other functional confirms them.", "formation_energy_from_the_elements_in_mid_gap": {"about": "The guest comes from its element at 0 K, and any atom that it replaces returns to its own, so no compound limits their chemical potentials. The Fermi level is in the middle of HSE06's gap, and each method has its own lowest charge there. The elements have r²SCAN's structures and magnetic orders in each method, but for weak moments and moves worth under 0.05 eV, and any change that r²SCAN found in a larger supercell is added in each. Unless it's noted otherwise, the r²SCAN and rev-vdW-DF2 values are VASP's, shifted by our DFT code's difference from it on single points in r²SCAN. The HSE06 value comes from the same code and supercells as its levels, with no dispersion forces. The rev-vdW-DF2 value comes from single points in VASP on r²SCAN's structures and spins, at each charge within 0.5 eV of the lowest in r²SCAN. HSE06's and rev-vdW-DF2's formation energies haven't been checked against measurements.", "r²SCAN": {"program": "VASP, shifted towards our DFT code", "charge": -1, "energy_eV": 1.96}, "HSE06": {"no_value": "It isn't settled in this method."}, "rev-vdW-DF2": {"program": "VASP, shifted towards our DFT code", "charge": -1, "energy_eV": 1.87}, "agreement": {"on_the_sign": "they agree", "spread_eV": 0.09, "spread_as_percent_of_the_mean_size": 5}}, "explaining_quantities": {"about": "These are for the first supercell, and the charges that came out stable, except those whose energy is only an estimate. Each functional relaxes from the last one's structure, and stops once it's predicted to gain under 8 meV more (16 in r²SCAN, after its first step), so distances may be a few hundredths of an Å off its own minimum, or still the last one's. One k-point can split bonds that should be equal, by as much as 6% for a soft centre in a narrow gap, and so a splitting of that size doesn't show a real distortion. A guest's move off its site may be false too. Orbitals are Kohn–Sham ones at the supercell's one k-point, which misses the band edges, and count from that functional's own valence-band top with no correction for the cell's charge, so they aren't transition levels. The nearest atoms needn't all be bonded.", "host_band_edges_on_r²SCAN's_structure_with_the_mean_potentials_aligned": {"r²SCAN": {"valence_band_top_eV": 0.0, "conduction_band_bottom_eV": 1.44}, "HSE06": {"valence_band_top_eV": -0.38, "conduction_band_bottom_eV": 1.58}}, "host_static_permittivity_in_r²SCAN_principal_values": [8.8, 8.8, 8.8], "r²SCAN": {"moments_and_shares": "within VASP's atomic spheres", "nearest_atoms_of_the_replaced_atom_Å": {"B": [1.96, 1.96, 1.97, 1.97]}, "by_charge": {"0": {"no_atom_moved_in_this_functional": true, "nearest_atoms_Å": {"B": [2.03, 2.03, 2.07, 2.07]}, "guest_off_its_site_Å": 0.02, "largest_move_of_a_host_atom_Å": 0.1, "the_cell's_moment_μB": 1, "moment_on_the_guest_μB": 0.07, "highest_filled_orbital": {"eV": -0.03, "percent_on_the_guest": 8}, "lowest_empty_orbital": {"eV": 0.2, "percent_on_the_guest": 12}}, "-1": {"no_atom_moved_in_this_functional": true, "nearest_atoms_Å": {"B": [2.04, 2.04, 2.05, 2.05]}, "guest_off_its_site_Å": 0.0, "largest_move_of_a_host_atom_Å": 0.08, "the_cell's_moment_μB": 0, "highest_filled_orbital": {"eV": 0.01, "percent_on_the_guest": 11}, "lowest_empty_orbital": {"eV": 2.06, "percent_on_the_guest": 1}}}}, "HSE06": {"moments_and_shares": "Hirshfeld's and Voronoi's, in our DFT code", "nearest_atoms_of_the_replaced_atom_Å": {"B": [1.96, 1.96, 1.97, 1.97]}, "by_charge": {"+1": {"is_settled": false, "nearest_atoms_Å": {"B": [2.01, 2.01, 2.12, 2.12]}, "guest_off_its_site_Å": 0.06, "largest_move_of_a_host_atom_Å": 0.13, "the_cell's_moment_μB": 0, "highest_filled_orbital": {"eV": -0.75, "percent_on_the_guest": 14}, "lowest_empty_orbital": {"eV": 0.5, "percent_on_the_guest": 8}}, "0": {"is_settled": false, "nearest_atoms_Å": {"B": [2.02, 2.02, 2.08, 2.08]}, "guest_off_its_site_Å": 0.04, "largest_move_of_a_host_atom_Å": 0.11, "the_cell's_moment_μB": 1, "moment_on_the_guest_μB": 0.12, "highest_filled_orbital": {"eV": -0.1, "percent_on_the_guest": 6}, "lowest_empty_orbital": {"eV": 0.54, "percent_on_the_guest": 10}}, "-1": {"is_settled": false, "no_atom_moved_in_this_functional": true, "nearest_atoms_Å": {"B": [2.04, 2.04, 2.05, 2.05]}, "guest_off_its_site_Å": 0.0, "largest_move_of_a_host_atom_Å": 0.08, "the_cell's_moment_μB": 0, "highest_filled_orbital": {"eV": -0.07, "percent_on_the_guest": 8}, "lowest_empty_orbital": {"eV": 2.6, "percent_on_the_guest": 1}}}}, "DD-RSH-CAM": {"moments_and_shares": "Hirshfeld's and Voronoi's, in our DFT code", "nearest_atoms_of_the_replaced_atom_Å": {"B": [1.96, 1.96, 1.97, 1.97]}, "by_charge": {"+1": {"is_settled": false, "nearest_atoms_Å": {"B": [2.01, 2.01, 2.12, 2.12]}, "guest_off_its_site_Å": 0.06, "largest_move_of_a_host_atom_Å": 0.14, "the_cell's_moment_μB": 0, "highest_filled_orbital": {"eV": -0.73, "percent_on_the_guest": 14}, "lowest_empty_orbital": {"eV": 0.66, "percent_on_the_guest": 8}}, "0": {"is_settled": false, "nearest_atoms_Å": {"B": [2.03, 2.03, 2.08, 2.09]}, "guest_off_its_site_Å": 0.03, "largest_move_of_a_host_atom_Å": 0.11, "the_cell's_moment_μB": 1, "moment_on_the_guest_μB": 0.12, "highest_filled_orbital": {"eV": -0.08, "percent_on_the_guest": 6}, "lowest_empty_orbital": {"eV": 0.68, "percent_on_the_guest": 10}}, "-1": {"is_settled": false, "no_atom_moved_in_this_functional": true, "nearest_atoms_Å": {"B": [2.04, 2.04, 2.05, 2.05]}, "guest_off_its_site_Å": 0.0, "largest_move_of_a_host_atom_Å": 0.08, "the_cell's_moment_μB": 0, "highest_filled_orbital": {"eV": -0.06, "percent_on_the_guest": 8}, "lowest_empty_orbital": {"eV": 2.58, "percent_on_the_guest": 1}}}}}, "structure": {"host": {"relaxed_in": "r²SCAN", "relaxed_by": "our DFT code", "cell": {"a": 4.536}, "sites": [["B", "4a", 0, 0, 0], ["P", "4c", 0.25, 0.25, 0.25]], "starting_structure": "a measured one from the Crystallography Open Database"}, "defect_in_r²SCAN": {"supercell_vectors_Å": [[-6.804, 0.0, 6.804], [0.0, 6.804, 6.804], [-6.804, 6.804, 0.0]], "the_16_nearest_atoms_from_the_guest_by_charge_Å": {"0": [["B", -1.18, 1.18, 1.16], ["B", 1.18, -1.18, 1.16], ["B", -1.18, -1.18, -1.23], ["B", 1.18, 1.18, -1.23], ["P", -0.01, 2.27, 2.25], ["P", 0.01, -2.27, 2.25], ["P", -2.27, 0.01, 2.25], ["P", 2.27, -0.01, 2.25], ["P", -2.26, -2.26, -0.02], ["P", 2.27, 2.27, -0.02], ["P", -2.27, 2.27, -0.01], ["P", 2.27, -2.27, -0.01], ["P", -0.01, -2.27, -2.29], ["P", -2.27, 0.0, -2.29], ["P", 2.27, 0.01, -2.29], ["P", 0.01, 2.27, -2.29]], "-1": [["B", -1.18, -1.18, -1.17], ["B", 1.18, 1.18, -1.17], ["B", 1.18, -1.18, 1.19], ["B", -1.18, 1.18, 1.19], ["P", 2.27, -2.27, 0.02], ["P", -2.27, 2.27, 0.02], ["P", 0.02, 2.27, -2.27], ["P", -0.02, -2.27, -2.27], ["P", -2.27, -0.01, -2.27], ["P", 2.27, 0.02, -2.27], ["P", 0.02, -2.27, 2.27], ["P", 2.27, -0.01, 2.27], ["P", -0.01, 2.27, 2.27], ["P", -2.27, -2.27, -0.01], ["P", -2.27, 0.02, 2.27], ["P", 2.27, 2.27, -0.01]]}}}, "notes": {"on all the methods": ["Charges from +1 to −1 were calculated, in a supercell of 54 atoms whose images lie 9.6 Å apart. There, at one mean-value k-point, away from Γ, VASP relaxed 20 defect structures with PBEsol, and then, with r²SCAN, the best at each charge that the defect held. A relaxation stops, often at its first step in the second functional, once it is predicted to gain under 4 meV more in the first or 8 meV in the second (16 after its first step), and that gain is counted. One that runs out of steps may have up to 50 meV left. The size correction (after Kumagai and Oba) uses a static permittivity of 8.8. Of the structures in PBEsol, 12 began from random distortions, at charges of +1, 0 and −1. Where PBEsol left other forms near the best there, the lowest few were relaxed in r²SCAN too. That stage found no clearly lower state that is counted.", "Every value leaves out spin–orbit coupling, which in r²SCAN hardly changes the host's gap.", "The host was relaxed with its symmetry kept. On a coarser k-mesh that both codes took, VASP's gap with the supercell's PAW files differs from our DFT code's in HSE06 by −0.009 eV (−0.5%), and in DD-RSH-CAM by +0.012 eV (+0.6%).", "DD-RSH-CAM's share of exact exchange comes from the electronic permittivity in r²SCAN, and wasn't made self-consistent. Fitted to the screening in the random-phase approximation on r²SCAN's bands, its inverse range is 1.42 Å⁻¹.", "The search can still miss a lower structure. In 91 settled defects of a random sample, twelve further random starting structures at each charge that they held lowered the least energy at some Fermi level by over 0.1 eV in 11, in r²SCAN's first supercell. The median of those falls was 0.4 eV (17% of the gap), and the largest 1.9 eV. Counting unstable charges too, 27 of 424 states fell by over 0.1 eV. This record's values include no such further random structures.", "To scale any error here, 0.1 eV is 5.1% of this crystal's gap in HSE06. The tests and other runs of ours that the methods' notes cite mostly used earlier builds of the programs."], "on r²SCAN": ["Aligned by the mean electrostatic potential, HSE06's valence-band top lies 0.38 eV below r²SCAN's, and its conduction-band bottom 0.14 eV above r²SCAN's, whose gap is 1.44 eV with the supercell's settings. Unless it is said below, a deep level stays put while those edges move, so its depth changes by that edge's shift.", "With r²SCAN, VASP also relaxed the states that are stable or nearly so in a larger supercell, of 128 atoms whose images lie 12.8 Å apart, and corrected them likewise. That changed their energies by −0.03 eV at +1, 0.00 eV at 0 and −0.03 eV at −1. In that cell they and the perfect crystal were last relaxed with four k-points in place of one, which by itself changed their energies by up to 0.01 eV, except that a state with a trapped or a widely spread carrier kept one, and takes that change from a state without it. The results include those changes, while the structures and the relaxation that follows a capture are the first cell's. Any other charge takes the change of the nearest one that was repeated. Counting from the valence-band top, the first cell alone gave (0/−1) at 0.28 eV.", "At a charge of 0 the hole has a wide orbital made of the band's own states, so that hole's energy is counted from the valence-band top, and moves with it from r²SCAN to HSE06.", "At a charge of −1, it has 4 B at 2.04 Å, where P had 4 B at 1.96 Å. At a charge of 0, with one unpaired electron and 38% of the atoms' spin on one Ge and three B, it has 4 B at 2.03 to 2.07 Å, where P had 4 B at 1.96 Å.", "The following capture's numbers are only for information, and aren't settled, since a carrier has a wide orbital, which so small a cell confines. At a charge of 0 the defect can capture an electron from the conduction-band bottom, which frees 1.71 eV. The atoms then move, by 0.4 amu^½ Å in mass-weighted distance, and give 0.09 eV to phonons, so the emission peaks at 1.62 eV. By the forces that set off that motion, the phonons' mean energy is 89 meV, and so the Huang–Rhys factor is 1.0. That makes the band 0.21 eV wide at half its height in the cold, and 0.22 eV at 300 K. The two states' parabolas cross 7.4 eV up, which is the classical barrier to capture without light. Any error in HSE06's gap passes into these energies.", "With the Fermi level at the valence-band top, the formation energy is 2.04 eV at a charge of +1. By these runs that charge is never stable, and in a larger cell the defect may not keep it.", "The level (0/−1) is probably shallow, since nearly all of its depth is the correction for the cell's size.", "The chemical potentials rest on energies at 0 K in r²SCAN, by our DFT code, of the elements, the host and any competing phases, each relaxed within its symmetry and searched for lower magnetic states in small cells. Those phases were picked from lists of known and predicted crystals by earlier calculations and learned potentials' estimates, so one may have been missed. Unmeasured cells that seem to be only the host with a little of the guest weren't counted.", "Only the nearest neighbours are listed, so longer bonds may be left out."], "on HSE06": ["Our DFT code then relaxed the perfect cell and three of the defect's structures in HSE06, on the same lattice. The perfect cell's atoms hardly moved. The valence-band top is the perfect cell's highest level, moved by HSE06's step from its k-point to the true top, and the gap of 2.0 eV is HSE06's by our DFT code.", "At each structure's end our DFT code searched for a lower electronic state, with the net spin free. The atoms were held in that search, so it can miss a state that is lower only once they have moved. For the states that count it found none more than 0.03 eV lower.", "With r²SCAN, VASP also relaxed the states that are stable or nearly so in a larger supercell, of 128 atoms whose images lie 12.8 Å apart, and corrected them likewise. That changed their energies by −0.03 eV at +1, 0.00 eV at 0 and −0.03 eV at −1. In that cell they and the perfect crystal were last relaxed with four k-points in place of one, which by itself changed their energies by up to 0.01 eV, except that a state with a trapped or a widely spread carrier kept one, and takes that change from a state without it. HSE06 wasn't run in that cell, and its energies at those charges are given the same changes. Any other charge takes the change of the nearest one that was repeated.", "Its levels in HSE06 aren't settled, since at a charge of +1 and 0 a carrier has a wide orbital, which in so small a cell gains up to 0.2 eV too much by exchange with itself.", "Counting from the valence-band top, the study from r²SCAN's energies, in the same gap, has (0/−1) at 0.25 eV.", "These further numbers aren't settled. By HSE06's own states, at +1, 0 and −1, (+1/0) lies 0.06 eV above the valence-band top, and (0/−1) lies 0.36 eV above the valence-band top. The energy of so spread a hole depends on the cell. At its one k-point, the perfect crystal's highest filled level lies 0.38 eV below the valence-band top, and the hole gains up to 0.21 eV by exchange with itself."], "on DD-RSH-CAM": ["Our DFT code then relaxed the perfect cell and three of the defect's structures in DD-RSH-CAM, on the same lattice. The perfect cell's atoms hardly moved. The valence-band top is the perfect cell's highest level, moved by DD-RSH-CAM's step from its k-point to the true top, and the gap of 2.0 eV is DD-RSH-CAM's by our DFT code. DD-RSH-CAM's share of exact exchange falls from 100% at short range to 11% at long range, which is the inverse of the crystal's electronic permittivity, and is half way between at 0.3 Å.", "At each structure's end our DFT code searched for a lower electronic state, with the net spin free. The atoms were held in that search, so it can miss a state that is lower only once they have moved. For the states that count it found none more than 0.03 eV lower.", "With r²SCAN, VASP also relaxed the states that are stable or nearly so in a larger supercell, of 128 atoms whose images lie 12.8 Å apart, and corrected them likewise. That changed their energies by −0.03 eV at +1, 0.00 eV at 0 and −0.03 eV at −1. In that cell they and the perfect crystal were last relaxed with four k-points in place of one, which by itself changed their energies by up to 0.01 eV, except that a state with a trapped or a widely spread carrier kept one, and takes that change from a state without it. DD-RSH-CAM wasn't run in that cell, and its energies at those charges are given the same changes. Any other charge takes the change of the nearest one that was repeated.", "Its levels in DD-RSH-CAM aren't settled, since at a charge of +1 and 0 a carrier has a wide orbital, which in so small a cell gains up to 0.2 eV too much by exchange with itself.", "Counting from the valence-band top, the study from r²SCAN's energies, in HSE06's gap of 2.0 eV, has (0/−1) at 0.25 eV. That puts (0/−1) 1.71 eV below HSE06's conduction-band bottom.", "These further numbers aren't settled. By DD-RSH-CAM's own states, at +1, 0 and −1, (+1/0) lies 0.15 eV above the valence-band top, and (0/−1) lies 0.44 eV above the valence-band top. The energy of so spread a hole depends on the cell. At its one k-point, the perfect crystal's highest filled level lies 0.37 eV below the valence-band top, and the hole gains up to 0.25 eV by exchange with itself."]}, "run_times": ["HSE06 single point, with a search for lower states, in our DFT code (54 atoms): 39 s on 8 vCPUs (AMD EPYC).", "HSE06 relaxation, with a search for lower states, in our DFT code, 4 runs (54 atoms): 28 to 270 s each on 8 vCPUs (AMD EPYC, Intel Xeon).", "HSE06 band edges of the host in our DFT code (2 atoms): 4 s on 16 vCPUs (AMD EPYC).", "DD-RSH-CAM single point, with a search for lower states, in our DFT code (54 atoms): 41 s on 8 vCPUs (AMD EPYC).", "DD-RSH-CAM relaxation, with a search for lower states, in our DFT code, 4 runs (54 atoms): 19 to 231 s each on 8 vCPUs (AMD EPYC, Intel Xeon).", "DD-RSH-CAM band edges of the host in our DFT code (2 atoms): 5 s on 16 vCPUs (AMD EPYC).", "r²SCAN single point, with a search for lower states, in our DFT code, 3 runs (54 atoms): 18 to 45 s each on 8 vCPUs (AMD EPYC).", "r²SCAN single point of a reference in our DFT code, 2 runs (2 to 4 atoms): 3 to 4 s each on 8 vCPUs (AMD EPYC)."]}